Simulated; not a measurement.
{"formula": "PrTm3S6", "space_group": "P2_1/m", "property": "Bader charges", "method": {"name": "r²SCAN, with Bader's analysis of the density", "program": "our DFT code", "known_error": "In our tests on ten compounds of lanthanides with 4f in the core, our DFT code's charge on the lanthanide was 0.03 to 0.08 e higher than VASP's, and no other element's differed by more."}, "notes": ["Sites are numbered by element in the order of the structure's list, and are given only where an element's atoms differ by 0.05 e or more.", "A Bader charge is not an oxidation state: in a salt it's usually smaller, and in an alloy it also counts how the atoms share the space.", "Our own script averages the atoms' charges, and gives any maximum of the density on a bond between two like atoms of a non-metal or metalloid to those atoms.", "The remaining notes are on the crystal's structure and ground state.", "Pr and Tm are calculated as trivalent, with their 4f electrons held in the core, so those moments and levels are left out. Their PAW files are pslibrary's, regenerated with an added f projector that was set by agreement with VASP.", "Tm's empty 4f level may really lie below the conduction band, and narrow the gap.", "The gap in r²SCAN is typically 20 to 30% too narrow, by our tests."], "structure": {"cell": {"a": 10.973, "b": 3.949, "c": 11.239, "beta": 108.91}, "sites": [["Pr", "2e", 0.0505, 0.25, 0.1965], ["Tm", "2e", 0.1616, 0.25, 0.5877], ["Tm", "2e", 0.4436, 0.25, 0.3333], ["Tm", "2e", 0.6792, 0.25, 0.0015], ["S", "2e", 0.121, 0.25, 0.9638], ["S", "2e", 0.3933, 0.25, 0.5571], ["S", "2e", 0.4777, 0.25, 0.1115], ["S", "2e", 0.731, 0.25, 0.7706], ["S", "2e", 0.8009, 0.25, 0.2514], ["S", "2e", 0.9182, 0.25, 0.5914]], "relaxed_in": "r²SCAN", "starting_structure": "a calculated one from the Materials Project"}, "values": {"mean_charges_e": {"Pr": 1.97, "Tm": 1.99, "S": -1.33}, "charges_of_unlike_sites_e": {"S1": -1.32, "S2": -1.35, "S3": -1.3, "S4": -1.34, "S5": -1.3, "S6": -1.35}, "mean_basin_volumes_Å3": {"Pr": 19.2, "Tm": 14.4, "S": 28.0}}, "ground_state": {"method": "r²SCAN", "program": "our DFT code", "energy_above_hull_meV_per_atom": 0, "magnetic_order_without_4f_moments": "none"}, "run_times": {"this_property": ["Our DFT code, r²SCAN single point with Bader charges (20 atoms, 90 k-points): 17 s on 16 vCPUs (AMD EPYC)."]}}